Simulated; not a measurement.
{"material": "amorphous Sc₂O₃ on monolayer MoTe₂", "family": "amorphous insulators on monolayer channels", "design": {"channel": "MoTe2", "host": "Sc", "guest": null, "share": 0.3, "nitrogen": 0}, "what": "one periodic stack of amorphous Sc₂O₃ and monolayer MoTe₂, with two interfaces", "formula": "Mo12Sc58H8O91Te24", "method": "A stack is periodic, with one perfect trigonal prismatic sheet of 12 formula units between the two faces of a film of the insulator. The film was melted and quenched alone by the learned potential PET-MAD, with every mass set to 25 u, and four hydrogens on each face, which extra anions balance (two H₂O in an oxide). Restraints kept it within 21 Å, the anions apart, and each hydrogen on an anion near its face. That potential, with D3's dispersion, laid the sheet on the film and set the stack's height. Then r²SCAN+rVV10 relaxed its atoms for up to about eight steps at Γ, and r²SCAN at one other k-point lined up the sheet and the film's middle by the potentials at their atoms. The insulator's edges are medians over 6 cells of the glass alone, which PET-MAD quenched and r²SCAN relaxed. They are from PBE0 with 1/ε∞ of exact exchange, in one snapshot of PET-MAD's zero-point and 300 K vibrations. The sheet is cut from the 2H crystal, as r²SCAN+rVV10 relaxes that. Its edges are the free sheet's in HSE06, each moved as spin–orbit coupling moves r²SCAN's. The code is our DFT code, but for the crystal, the spin–orbit shifts and the glass's ε∞, which are VASP's.", "check_against_measurements": {"summary": "This method failed its check, against 20 barriers for holes by photoemission on MoS₂ and WS₂ of one or more layers. A change of insulator was 1.31 eV off (root mean square), where 0.5 was allowed and predicting no change gives 1.28. The values were 1.0 eV off, and the worst, one each of TiO₂ and ZnO, 2.5 eV. Three changes of channel on silica were 0.95 eV off, against 0.57. Six conduction edges by internal photoemission were from 0.4 eV too low to 1.4 eV too high. These figures are from before hydrogen was tethered to the anions in the melt. The channel's gap, which the barrier for electrons subtracts, is unchecked, as are the density, the permittivity and the bonds.", "properties": {}}, "caveats": ["The barriers rest on the dipoles of the film's faces, which the potential and the assumed amount of hydrogen set, and the standard errors leave that out. The potential feels no long-range field, and nothing keeps a film unpolarised. So a stack's barriers are for the film's middle, between faces whose own can differ by 2 eV. An insulator that is grown on a sheet may meet it quite differently, and its screening of the sheet's gap isn't included.", "A stack has a gap if r²SCAN gives it over 0.3 eV at its one k-point. The others are averaged in, and the mean is unsound if they are the majority.", "By our own rule, a cell is partly crystallised if its cations' strongest Bragg peak is over half a perfect crystal's. Glassy ones have 0.15 to 0.4 of it, and some lie between.", "The hybrid's gaps of these glasses can miss those of real films by about 2 eV either way. Silica's is 9.9 eV against a measured 8.9 (Afanas'ev and Stesmans, 2000).", "The quick quench leaves defects in some films, such as molecules of water, or silicon with under four anions."], "this_stack": {"electron_barrier_ev": 2.616, "hole_barrier_ev": 1.788, "r2scan_gap_at_one_k_point_ev": 1.487}, "mean_of_all_stacks": {"electron_barrier_ev": 2.34, "hole_barrier_ev": 2.064, "percent_with_a_gap": 100.0}, "partly_crystallised": false, "strongest_bragg_peak_of_the_cations": 0.309, "closest_pair_across_without_hydrogen": {"atoms": "Te–O", "angstrom": 3.09}, "hydrogens_on_no_anion": 0, "oxygens_with_two_or_more_hydrogens": 0, "quench_ps": 14.7, "structure_from_learned_potential": {"lattice_angstrom": [[12.271, 0.0, 0.0], [-6.135, 10.627, 0.0], [0.0, 0.0, 23.887]], "sites_fractional": [["Mo", 0.1635, 0.6664, 0.0724], ["Te", 0.8288, 0.3312, 0.9987], ["Te", 0.8317, 0.334, 0.1497], ["Mo", 0.332, 0.9981, 0.0726], ["Te", 0.9948, 0.6634, 0.9981], ["Te", 0.9972, 0.6657, 0.1479], ["Mo", 0.1636, 0.1657, 0.0725], ["Te", 0.8285, 0.8318, 0.9978], ["Te", 0.8318, 0.8321, 0.147], ["Mo", 0.3293, 0.4984, 0.0739], ["Te", 0.9959, 0.1659, 0.998], ["Te", 0.9965, 0.168, 0.1472], ["Mo", 0.4965, 0.8318, 0.0737], ["Te", 0.1633, 0.4984, 0.998], ["Te", 0.1629, 0.5009, 0.1481], ["Mo", 0.4958, 0.3325, 0.0739], ["Te", 0.1647, 0.9992, 0.9971], ["Te", 0.1647, 0.9964, 0.1456], ["Mo", 0.6626, 0.6648, 0.0733], ["Te", 0.3296, 0.3331, 0.9985], ["Te", 0.3283, 0.331, 0.1487], ["Mo", 0.8292, 0.9989, 0.0732], ["Te", 0.4961, 0.665, 0.9985], ["Te", 0.4957, 0.6642, 0.149], ["Mo", 0.6651, 0.1656, 0.0756], ["Te", 0.3313, 0.8314, 0.9971], ["Te", 0.3293, 0.8313, 0.1482], ["Mo", 0.8287, 0.4978, 0.0738], ["Te", 0.5013, 0.1683, 0.0006], ["Te", 0.4951, 0.1647, 0.1494], ["Mo", 0.9965, 0.8312, 0.0719], ["Te", 0.662, 0.498, 0.9982], ["Te", 0.6624, 0.4989, 0.1487], ["Mo", 0.9964, 0.3341, 0.0731], ["Te", 0.6631, 0.9998, 0.9988], ["Te", 0.663, 0.9961, 0.1497], ["O", 0.7829, 0.6162, 0.5142], ["Sc", 0.5908, 0.5099, 0.4844], ["Sc", 0.6642, 0.9092, 0.7233], ["O", 0.6251, 0.3823, 0.8107], ["O", 0.7795, 0.3001, 0.8527], ["Sc", 0.4586, 0.1449, 0.3027], ["Sc", 0.9139, 0.7132, 0.3618], ["O", 0.4998, 0.7059, 0.7174], ["Sc", 0.1631, 0.2543, 0.7706], ["O", 0.6193, 0.8768, 0.4949], ["O", 0.887, 0.7757, 0.4364], ["Sc", 0.7309, 0.4045, 0.5334], ["O", 0.6577, 0.0904, 0.4203], ["O", 0.473, 0.0429, 0.8743], ["Sc", 0.5078, 0.9714, 0.801], ["O", 0.0774, 0.0782, 0.2607], ["O", 0.5058, 0.9307, 0.7185], ["O", 0.732, 0.5995, 0.3482], ["O", 0.1267, 0.8523, 0.7611], ["O", 0.2053, 0.0159, 0.4011], ["O", 0.4095, 0.5136, 0.639], ["O", 0.966, 0.6181, 0.8555], ["Sc", 0.5933, 0.9518, 0.5709], ["O", 0.7638, 0.105, 0.7077], ["O", 0.4449, 0.7811, 0.2703], ["Sc", 0.5986, 0.2353, 0.858], ["Sc", 0.5117, 0.4163, 0.634], ["O", 0.6047, 0.6062, 0.8204], ["O", 0.7429, 0.8365, 0.2855], ["O", 0.9718, 0.0792, 0.6369], ["Sc", 0.0856, 0.9011, 0.5788], ["Sc", 0.8234, 0.468, 0.8065], ["Sc", 0.8673, 0.1855, 0.6378], ["Sc", 0.2211, 0.67, 0.4152], ["Sc", 0.025, 0.9593, 0.4344], ["Sc", 0.3405, 0.2127, 0.4066], ["O", 0.5534, 0.4043, 0.5537], ["Sc", 0.5207, 0.8994, 0.4287], ["O", 0.2353, 0.7699, 0.6604], ["Sc", 0.0412, 0.4415, 0.7264], ["O", 0.3028, 0.9773, 0.2835], ["O", 0.2328, 0.4081, 0.3591], ["Sc", 0.6205, 0.9241, 0.2914], ["O", 0.3801, 0.1609, 0.4841], ["O", 0.9844, 0.5366, 0.6684], ["Sc", 0.3656, 0.0722, 0.6202], ["O", 0.0255, 0.3516, 0.6496], ["Sc", 0.8131, 0.1969, 0.7874], ["O", 0.3572, 0.2361, 0.6123], ["Sc", 0.9564, 0.0631, 0.5472], ["O", 0.0055, 0.2471, 0.5012], ["O", 0.4695, 0.5912, 0.3368], ["O", 0.2568, 0.4266, 0.2488], ["O", 0.2283, 0.6606, 0.328], ["O", 0.7155, 0.238, 0.5088], ["Sc", 0.6414, 0.4066, 0.3696], ["O", 0.9968, 0.6283, 0.408], ["O", 0.9555, 0.7906, 0.6532], ["O", 0.3057, 0.1931, 0.3192], ["O", 0.2682, 0.9326, 0.5651], ["Sc", 0.9927, 0.5214, 0.5862], ["O", 0.3455, 0.8686, 0.3946], ["Sc", 0.6913, 0.6331, 0.7383], ["O", 0.3763, 0.4911, 0.4995], ["Sc", 0.3468, 0.7525, 0.7184], ["Sc", 0.4976, 0.2611, 0.7445], ["O", 0.6076, 0.6661, 0.4425], ["O", 0.7976, 0.0879, 0.3019], ["O", 0.8076, 0.5665, 0.7403], ["O", 0.8912, 0.8632, 0.5588], ["Sc", 0.1722, 0.4152, 0.5133], ["O", 0.0901, 0.8817, 0.4917], ["Sc", 0.1611, 0.9908, 0.3177], ["Sc", 0.9469, 0.9361, 0.6917], ["O", 0.4659, 0.9882, 0.4891], ["O", 0.6589, 0.6119, 0.6538], ["Sc", 0.2147, 0.4505, 0.634], ["O", 0.5839, 0.3303, 0.2857], ["Sc", 0.061, 0.717, 0.692], ["O", 0.2257, 0.3228, 0.6957], ["O", 0.3273, 0.2061, 0.7816], ["O", 0.6791, 0.9969, 0.8039], ["O", 0.5074, 0.4472, 0.7353], ["O", 0.3127, 0.4209, 0.804], ["O", 0.8495, 0.365, 0.748], ["Sc", 0.7866, 0.4245, 0.6777], ["O", 0.8071, 0.5098, 0.6037], ["Sc", 0.603, 0.1244, 0.6826], ["O", 0.7631, 0.2673, 0.6371], ["O", 0.5915, 0.3169, 0.6732], ["O", 0.1168, 0.4727, 0.4393], ["Sc", 0.7426, 0.1867, 0.3518], ["Sc", 0.8089, 0.151, 0.4804], ["O", 0.3877, 0.683, 0.4362], ["O", 0.0814, 0.6126, 0.7618], ["Sc", 0.7987, 0.677, 0.5955], ["Sc", 0.1463, 0.7416, 0.8145], ["Sc", 0.4665, 0.4139, 0.8242], ["O", 0.8974, 0.2571, 0.4067], ["O", 0.0084, 0.28, 0.7762], ["Sc", 0.1699, 0.1789, 0.6374], ["O", 0.2026, 0.3225, 0.5772], ["Sc", 0.9257, 0.438, 0.4243], ["O", 0.0542, 0.7869, 0.3008], ["Sc", 0.9163, 0.0229, 0.3108], ["O", 0.5208, 0.0501, 0.6109], ["O", 0.7862, 0.3696, 0.363], ["O", 0.0526, 0.1674, 0.3509], ["Sc", 0.2548, 0.7583, 0.5719], ["Sc", 0.7626, 0.8045, 0.4913], ["Sc", 0.5516, 0.7003, 0.6303], ["O", 0.2242, 0.2671, 0.4523], ["O", 0.5514, 0.0436, 0.3068], ["Sc", 0.3268, 0.5841, 0.2935], ["O", 0.1746, 0.012, 0.6539], ["Sc", 0.3458, 0.8484, 0.3115], ["O", 0.2086, 0.7484, 0.4875], ["O", 0.6173, 0.862, 0.3673], ["O", 0.0498, 0.703, 0.5731], ["O", 0.5838, 0.159, 0.7775], ["O", 0.5044, 0.2021, 0.3819], ["O", 0.4655, 0.2952, 0.8884], ["Sc", 0.3812, 0.5009, 0.4102], ["Sc", 0.2263, 0.0349, 0.7388], ["O", 0.1361, 0.0904, 0.5532], ["O", 0.6518, 0.8893, 0.6368], ["O", 0.891, 0.9967, 0.4677], ["O", 0.6645, 0.3998, 0.4551], ["O", 0.7966, 0.0845, 0.562], ["Sc", 0.207, 0.2818, 0.2978], ["O", 0.1702, 0.5415, 0.5697], ["Sc", 0.9751, 0.6877, 0.487], ["Sc", 0.6394, 0.7063, 0.3587], ["O", 0.4315, 0.7579, 0.5763], ["O", 0.918, 0.4868, 0.5059], ["Sc", 0.3063, 0.2556, 0.5287], ["O", 0.4002, 0.0888, 0.7033], ["O", 0.9726, 0.9121, 0.3506], ["O", 0.7822, 0.8311, 0.73], ["O", 0.24, 0.551, 0.7077], ["O", 0.0802, 0.0708, 0.7417], ["O", 0.6251, 0.6852, 0.5537], ["Sc", 0.3807, 0.5114, 0.7283], ["O", 0.3314, 0.8018, 0.7993], ["Sc", 0.078, 0.2856, 0.4117], ["Sc", 0.4799, 0.6862, 0.5076], ["O", 0.4777, 0.4082, 0.4107], ["Sc", 0.28, 0.9391, 0.4713], ["Sc", 0.5573, 0.1687, 0.4622], ["H", 0.7551, 0.7952, 0.2537], ["H", 0.0868, 0.7352, 0.2868], ["H", 0.0777, 0.0555, 0.2221], ["H", 0.6107, 0.3854, 0.2538], ["H", 0.4367, 0.9963, 0.9081], ["H", 0.386, 0.2289, 0.9019], ["H", 0.9465, 0.623, 0.8942], ["H", 0.6211, 0.6747, 0.8449]]}, "structure_after_r2scan": {"lattice_angstrom": [[12.271, 0.0, 0.0], [-6.135, 10.627, 0.0], [0.0, 0.0, 23.887]], "sites_fractional": [["Mo", 0.2465, 0.7356, 0.0716], ["Te", 0.9143, 0.4035, 0.9944], ["Te", 0.913, 0.404, 0.1466], ["Mo", 0.4125, 0.0685, 0.0695], ["Te", 0.0811, 0.7365, 0.9959], ["Te", 0.0783, 0.7365, 0.1457], ["Mo", 0.248, 0.2383, 0.0703], ["Te", 0.9125, 0.9018, 0.9941], ["Te", 0.91, 0.9004, 0.1433], ["Mo", 0.4104, 0.5695, 0.0722], ["Te", 0.0801, 0.2385, 0.9954], ["Te", 0.0782, 0.2366, 0.1445], ["Mo", 0.5815, 0.905, 0.0705], ["Te", 0.2463, 0.5703, 0.9956], ["Te", 0.2449, 0.5704, 0.1478], ["Mo", 0.5793, 0.4044, 0.0691], ["Te", 0.2464, 0.0708, 0.9947], ["Te", 0.2486, 0.071, 0.1448], ["Mo", 0.7454, 0.7333, 0.0691], ["Te", 0.4122, 0.4073, 0.9956], ["Te", 0.4135, 0.4029, 0.1468], ["Mo", 0.9105, 0.0684, 0.069], ["Te", 0.5774, 0.7351, 0.9956], ["Te", 0.5808, 0.7369, 0.1454], ["Mo", 0.7502, 0.236, 0.0704], ["Te", 0.412, 0.8994, 0.9965], ["Te", 0.414, 0.9044, 0.1461], ["Mo", 0.9112, 0.5683, 0.0701], ["Te", 0.5833, 0.2366, 0.996], ["Te", 0.5803, 0.236, 0.1439], ["Mo", 0.0803, 0.9041, 0.0698], ["Te", 0.746, 0.5683, 0.9934], ["Te", 0.7446, 0.5682, 0.1454], ["Mo", 0.08, 0.4059, 0.0711], ["Te", 0.746, 0.0696, 0.9934], ["Te", 0.7477, 0.0696, 0.1463], ["O", 0.7636, 0.5997, 0.514], ["Sc", 0.5686, 0.4902, 0.4862], ["Sc", 0.642, 0.8919, 0.7246], ["O", 0.6132, 0.3748, 0.8091], ["O", 0.7686, 0.2933, 0.8528], ["Sc", 0.4429, 0.1285, 0.305], ["Sc", 0.8973, 0.6968, 0.3625], ["O", 0.4806, 0.6908, 0.7183], ["Sc", 0.1441, 0.2379, 0.7727], ["O", 0.5999, 0.8574, 0.4957], ["O", 0.8684, 0.7592, 0.4362], ["Sc", 0.7118, 0.3873, 0.5345], ["O", 0.6404, 0.0726, 0.4214], ["O", 0.4506, 0.0421, 0.8706], ["Sc", 0.4842, 0.9592, 0.8005], ["O", 0.0669, 0.0616, 0.2594], ["O", 0.4853, 0.9161, 0.719], ["O", 0.7147, 0.5819, 0.3491], ["O", 0.0994, 0.8308, 0.7615], ["O", 0.188, 0.9979, 0.402], ["O", 0.3877, 0.4982, 0.6404], ["O", 0.9414, 0.6182, 0.8602], ["Sc", 0.5719, 0.9355, 0.5708], ["O", 0.7431, 0.0877, 0.7085], ["O", 0.4277, 0.7646, 0.2695], ["Sc", 0.588, 0.2315, 0.8571], ["Sc", 0.4893, 0.3987, 0.6357], ["O", 0.5852, 0.5932, 0.8198], ["O", 0.7271, 0.8194, 0.2854], ["O", 0.9515, 0.0603, 0.6382], ["Sc", 0.0656, 0.882, 0.5802], ["Sc", 0.8208, 0.4632, 0.8053], ["Sc", 0.8481, 0.1668, 0.6391], ["Sc", 0.2026, 0.6533, 0.4161], ["Sc", 0.0075, 0.9427, 0.435], ["Sc", 0.3225, 0.1955, 0.4079], ["O", 0.5401, 0.3914, 0.5569], ["Sc", 0.5024, 0.8817, 0.4297], ["O", 0.2074, 0.7505, 0.6628], ["Sc", 0.0201, 0.4217, 0.7284], ["O", 0.2897, 0.9627, 0.2837], ["O", 0.2181, 0.392, 0.3583], ["Sc", 0.6042, 0.9061, 0.2925], ["O", 0.3606, 0.1423, 0.4856], ["O", 0.9669, 0.518, 0.6695], ["Sc", 0.3451, 0.0545, 0.622], ["O", 0.0062, 0.3307, 0.6525], ["Sc", 0.7903, 0.1811, 0.7881], ["O", 0.3363, 0.2185, 0.6133], ["Sc", 0.9348, 0.0431, 0.5486], ["O", 0.9871, 0.2298, 0.5013], ["O", 0.4541, 0.5776, 0.3363], ["O", 0.2469, 0.4094, 0.2468], ["O", 0.2112, 0.6433, 0.3283], ["O", 0.6999, 0.2224, 0.5089], ["Sc", 0.6225, 0.3902, 0.3712], ["O", 0.9777, 0.6101, 0.409], ["O", 0.9342, 0.7728, 0.6536], ["O", 0.289, 0.1747, 0.3208], ["O", 0.2484, 0.9154, 0.5664], ["Sc", 0.9728, 0.5065, 0.5866], ["O", 0.3278, 0.8522, 0.3955], ["Sc", 0.6738, 0.6178, 0.7383], ["O", 0.3547, 0.4725, 0.4991], ["Sc", 0.3265, 0.7393, 0.7178], ["Sc", 0.4799, 0.2463, 0.7453], ["O", 0.5866, 0.6466, 0.4428], ["O", 0.7811, 0.0679, 0.3021], ["O", 0.7971, 0.5576, 0.7381], ["O", 0.8706, 0.8447, 0.5593], ["Sc", 0.152, 0.3979, 0.514], ["O", 0.0716, 0.8653, 0.4924], ["Sc", 0.1463, 0.9731, 0.3188], ["Sc", 0.9292, 0.9197, 0.693], ["O", 0.449, 0.9702, 0.491], ["O", 0.638, 0.5956, 0.6546], ["Sc", 0.1934, 0.4342, 0.6353], ["O", 0.564, 0.3141, 0.2874], ["Sc", 0.0279, 0.6942, 0.6953], ["O", 0.2065, 0.3074, 0.6975], ["O", 0.3096, 0.1907, 0.7827], ["O", 0.6534, 0.9795, 0.8052], ["O", 0.4864, 0.4299, 0.7347], ["O", 0.295, 0.4053, 0.805], ["O", 0.8273, 0.3454, 0.7471], ["Sc", 0.7676, 0.4072, 0.6777], ["O", 0.791, 0.4953, 0.6041], ["Sc", 0.5859, 0.1111, 0.6831], ["O", 0.7451, 0.2512, 0.637], ["O", 0.5723, 0.3001, 0.6736], ["O", 0.1002, 0.4556, 0.4395], ["Sc", 0.7269, 0.168, 0.3527], ["Sc", 0.7921, 0.1334, 0.4808], ["O", 0.3702, 0.6672, 0.4364], ["O", 0.0342, 0.5781, 0.771], ["Sc", 0.7763, 0.6583, 0.5955], ["Sc", 0.1186, 0.7226, 0.8166], ["Sc", 0.4499, 0.4006, 0.824], ["O", 0.8812, 0.2393, 0.4066], ["O", 0.9877, 0.2622, 0.7779], ["Sc", 0.1499, 0.1632, 0.6398], ["O", 0.181, 0.3046, 0.5786], ["Sc", 0.9075, 0.4199, 0.4253], ["O", 0.0468, 0.7682, 0.3058], ["Sc", 0.9027, 0.0062, 0.3087], ["O", 0.5005, 0.034, 0.612], ["O", 0.765, 0.3492, 0.3658], ["O", 0.0361, 0.1522, 0.3487], ["Sc", 0.2337, 0.7405, 0.5735], ["Sc", 0.7428, 0.786, 0.4916], ["Sc", 0.531, 0.6839, 0.6311], ["O", 0.1999, 0.2409, 0.4527], ["O", 0.5369, 0.0272, 0.3086], ["Sc", 0.3102, 0.5671, 0.2925], ["O", 0.154, 0.9948, 0.6558], ["Sc", 0.3291, 0.8314, 0.3121], ["O", 0.1906, 0.7319, 0.4886], ["O", 0.5993, 0.8445, 0.368], ["O", 0.0296, 0.6874, 0.5729], ["O", 0.5725, 0.1488, 0.7765], ["O", 0.486, 0.1844, 0.384], ["O", 0.4485, 0.2829, 0.8882], ["Sc", 0.3663, 0.4891, 0.4097], ["Sc", 0.207, 0.0168, 0.7405], ["O", 0.1146, 0.0709, 0.5551], ["O", 0.6289, 0.8729, 0.6375], ["O", 0.8722, 0.9787, 0.4685], ["O", 0.642, 0.3802, 0.457], ["O", 0.7774, 0.0667, 0.5626], ["Sc", 0.1929, 0.2649, 0.2974], ["O", 0.1492, 0.5241, 0.5709], ["Sc", 0.9556, 0.6707, 0.4875], ["Sc", 0.6238, 0.69, 0.3594], ["O", 0.4105, 0.7405, 0.5771], ["O", 0.8995, 0.4712, 0.5062], ["Sc", 0.2784, 0.23, 0.5297], ["O", 0.3805, 0.0717, 0.7054], ["O", 0.9571, 0.8961, 0.3501], ["O", 0.7623, 0.8148, 0.7304], ["O", 0.2177, 0.5366, 0.7101], ["O", 0.0631, 0.0563, 0.7428], ["O", 0.6041, 0.666, 0.5541], ["Sc", 0.36, 0.4965, 0.7293], ["O", 0.3034, 0.7869, 0.7976], ["Sc", 0.0616, 0.2685, 0.4113], ["Sc", 0.4589, 0.6679, 0.5087], ["O", 0.4578, 0.3905, 0.4113], ["Sc", 0.2625, 0.9229, 0.4727], ["Sc", 0.5408, 0.152, 0.463], ["H", 0.7362, 0.7738, 0.2546], ["H", 0.0791, 0.7118, 0.2989], ["H", 0.0693, 0.0394, 0.2209], ["H", 0.5917, 0.3722, 0.2568], ["H", 0.412, 0.9988, 0.9048], ["H", 0.3685, 0.2077, 0.8945], ["H", 0.909, 0.6404, 0.8922], ["H", 0.5888, 0.6643, 0.8385]]}, "definitions": "The barrier for holes is the channel's valence edge less the insulator's, and that for electrons is the insulator's conduction edge less the channel's. By our own rule, the glass's valence edge passes over one filled level for every 20 anions, which in oxides usually puts it 0.2 to 0.7 eV under the highest, and with nitrogen can put it further. Its conduction edge passes over up to as many empty levels that are spread over fewer than ten atoms.", "run_times": ["r²SCAN and HSE06 on the channel in our DFT code, 2 runs (3 to 12 atoms): 17 to 235 s each on 16 vCPUs (AMD EPYC, Intel Xeon).", "melt, quench and vibrations of the glass with PET-MAD, 6 runs (105 atoms): 959 to 2,937 s each on 4 vCPUs (AMD EPYC, Intel Xeon).", "r²SCAN relaxation of the glass in our DFT code, 6 runs (105 atoms): 75 to 466 s each on 16 vCPUs (AMD EPYC, Intel Xeon).", "levels of the glass in our DFT code, once with HSE06 and twice with dielectric-dependent PBE0, 6 runs (105 atoms): 253 to 497 s each on 16 vCPUs (AMD EPYC).", "melt and quench of the film with PET-MAD, 16 runs (157 atoms): 1,163 to 3,237 s each on 4 vCPUs (AMD EPYC, Intel Xeon).", "relaxation of the sheet on the film with PET-MAD and D3, 16 runs (193 atoms): 324 to 1,124 s each on 4 vCPUs (AMD EPYC, Intel Xeon).", "r²SCAN+rVV10 relaxation of the stack in our DFT code, 16 runs (193 atoms): 97 to 194 s each on 16 vCPUs (AMD EPYC)."]}